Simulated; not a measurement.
{"formula": "YCu3S3", "space_group": "R-3", "property": "relaxed structure and formation energy", "method": {"name": "r²SCAN", "program": "dft", "known_error": "On compounds other than oxides and halides in our tests, it missed measured formation enthalpies by 0.06 eV per atom and volumes by 1.6% on average. Its competing phases and elements may have used any of our builds. Put on one zero, their energies agreed within 0.13 meV per atom in nine of ten, but about one magnetic run in fifty ended in another state."}, "notes": ["A learned potential took the relaxation's first steps, and DFT finished it. No distortion of lower symmetry was looked for, except any that an order of spins or orbitals brings, so the crystal may be unstable against one.", "The hull is built from a list of measured and predicted phases of these elements, in the same method. Most of those were relaxed by a learned potential and then loosely by DFT, which in a few left the potential's cell as it was.", "In our tests the cohesive energies of 22 transition metals missed by 0.4 eV per atom on average, and a compound carries its elements' errors in proportion.", "The formation energy is relative to hcp Y (ferromagnetic in r²SCAN, unlike the real metal; the moments lower that metal by about 40 meV per Y atom), fcc Cu and orthorhombic S₈.", "The relaxed crystal is itself among the listed phases, one from the Materials Project.", "r²SCAN puts Cu's and Ag's filled d levels too high, so such a compound's gap is typically 0.6 to 1.1 eV too narrow, and can close."], "values": {"formation_energy_eV_per_atom": -1.014, "energy_above_hull_meV_per_atom": 0, "cohesive_energy_eV_per_atom": 4.54, "band_gap_eV": 1.51, "gap_is_direct": false, "least_direct_gap_eV": 1.74, "density_g_per_cm3": 5.1, "volume_Å3_per_atom": 17.47, "magnetic_order": "none", "dimensions_of_bonding": 3, "is_polar": false, "nearest_neighbours_Å": {"Cu–S": 2.31, "Y–S": 2.74}, "neighbours": {"Y": "6 S at 2.74 Å and 6 Cu at 3.23 Å [YS₆ octahedron]", "Cu": "4 S (1 at 2.31, 2 at 2.36 and 1 at 2.40 Å), 3 Cu (2 at 2.75 and 1 at 2.79 Å) and 2 Y at 3.23 Å [CuS₄ tetrahedron]", "S": "4 Cu (1 at 2.31, 2 at 2.36 and 1 at 2.40 Å) and 2 Y at 2.74 Å"}, "shortest_distances_of_other_pairs_Å": {"Y–Y": 3.84}, "lowest_mixture_of_other_formulas": [{"formula": "YCuS2", "space_group": "Pnma", "share_of_atoms": 0.571, "formation_energy_eV_per_atom": -1.603, "structure_is_from": "the Materials Project"}, {"formula": "Cu3S2", "space_group": "P-42_1m", "share_of_atoms": 0.357, "formation_energy_eV_per_atom": -0.267, "structure_is_by_analogy": true}, {"formula": "Cu", "share_of_atoms": 0.071}], "energy_above_that_mixture_meV_per_atom": -3}, "measured": ["Measured on Cu3YS3 (trigonal, P-3): band gap 1.78 eV (conductivity).", "Measured on Cu3YS3 (trigonal, P-3): density 4.9 g/cm³ (X-ray)."], "structure": {"cell": {"a": 6.658, "c": 19.115}, "sites": [["Y", "6c", 0, 0, 0.1665], ["Cu", "18f", 0.0001, 0.3389, 0.6237], ["S", "18f", -0.0002, 0.334, 0.0824]], "relaxed_in": "r²SCAN", "before_relaxation": {"source": "a calculated one from the Materials Project", "space_group": "R-3", "cell": {"a": 6.651, "c": 19.114}, "sites": [["Y", "6c", 0, 0, 0.1665], ["Cu", "18f", 0, 0.3393, 0.6237], ["S", "18f", 0, 0.3342, 0.0824]]}}, "notes_on_the_results": {"notes": ["Through its 6 S, Y shares edges with 3 Y and 6 Cu, and corners with 12 Cu. Through its 4 S, Cu shares edges with 2 Y and 3 Cu, and corners with 4 Y and 6 Cu (Cu–S–Cu 109 to 112°).", "An estimate puts this formula's other structure higher. It rests on a stored DFT result in the DFT code's r²SCAN+rVV10, shifted by a fit to the scale of the DFT code's r²SCAN. Only the shift depends on a structure that a learned potential relaxed. The nearest is in space group P-31m, and is estimated to lie about 10 meV per atom higher.", "No moments survive from a start with parallel spins.", "The band gap is indirect, from Γ to the zone-boundary point k = (0.5, 0, 0.5). The least direct gap lies at Γ. Here k is in the reciprocal axes of the conventional cell."]}, "run_times": {"relaxation_and_ground_state": ["r²SCAN single point (14 atoms, 50 k-points, spin-polarised): 9 s on 4 vCPUs (Intel Xeon 6975P-C).", "r²SCAN single point (14 atoms, 196 k-points): 3 s on one H100 GPU.", "r²SCAN relaxation (14 atoms, 50 k-points, 5 steps): 7 s on 4 vCPUs (AMD EPYC 9R45).", "r²SCAN single point with band energies, 2 runs (14 atoms, 50 k-points): 15 s (bands at 40 k-points) and 39 s (bands at 64 k-points) on 4 vCPUs (Intel Xeon).", "Together these used 4.7 vCPU-minutes and 3 s of an H100."]}}